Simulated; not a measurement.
{"formula": "La5SeS4", "space_group": "Immm", "property": "optical response and colour of a metal", "method": {"name": "r²SCAN+rVV10", "program": "dft", "known_error": "In our tests on 21 metals, its reflectance near 633 nm missed the measured one by 4 percentage points in the median, but by 19 to 28 in copper, TiN and AuAl₂, and in an earlier test by 38 in VN."}, "notes": ["The spectrum is that of independent particles, without local fields or spin–orbit coupling. The free electrons' damping isn't calculated, but taken as 0.1 eV. The transitions between bands are smeared by 0.1 eV, and their lifetimes, which would smooth peaks and dips, are left out.", "A reflectance is a flat surface's at normal incidence, and the colour is that of its mirror reflection in daylight. They and ε are means over polarisations. The film is free-standing and has that mean ε, and the sunlight is AM1.5G. The sphere is far smaller than the wavelength, and a value for a range is a mean over photon energy. The dip is the lowest clear local minimum from 390 to 750 nm, and its place is only rough.", "r²SCAN+rVV10 misplaces the f levels of La, so the transitions from or to them are unreliable.", "The lowest plasmon is taken as the first energy at which ε₁ rises through zero with an ε₂ under 2, or under 5 if that zero is sharp. The strongest peak of energy loss can lie far higher. Over 8 eV ε₁ often grazes zero, so the plasmon can be many eV wide, and another zero could have counted. Its energy hasn't been tested against measurement."], "values": {"unscreened_plasma_energy_of_free_electrons_eV": 5.39, "least_unscreened_plasma_energy_over_polarisations_eV": 5.22, "polarisation_of_plasmon_and_onset": "none, as they are those of the mean ε", "lowest_plasmon_eV": 11.75, "interband_onset_eV": null, "reflectance_percent": {"450 nm": 25, "550 nm": 23, "633 nm": 61, "650 nm": 65}, "permittivity_at_633_nm": {"ε1": -3.0, "ε2": 2.0}, "dip_in_reflectance": {"wavelength_nm": 520, "reflectance_percent": 17}, "interband_ε2": {"0.5 eV": 11, "0.75 eV": 5.8, "1 eV": 3.3, "1.25 eV": 2.2, "1.5 eV": 1.9, "2 eV": 1.6, "3 eV": 2.1, "5 eV": 4.3}, "plasmonic_quality_−ε1/ε2_at_633_nm": 1.5, "colour_CIELAB": {"L*": 62, "a*": 31, "b*": 12, "C*": 33}, "sunlight_absorbed_by_an_opaque_piece_percent": 38, "daylight_through_a_10_nm_film_percent": 77, "width_of_hyperbolic_range_eV": 0.0, "absorption_of_a_small_sphere_in_water_um2_per_um3": {"400 to 700 nm": 46, "700 to 1350 nm": 11}, "mean_interband_ε2_from_800_to_2500_nm": 4.3}, "structure": {"cell": {"a": 4.174, "b": 5.913, "c": 20.914}, "sites": [["La", "2a", 0, 0, 0], ["La", "4i", 0, 0, 0.1997], ["La", "4i", 0, 0, 0.3953], ["Se", "2d", 0.5, 0, 0.5], ["S", "4j", 0.5, 0, 0.1001], ["S", "4j", 0.5, 0, 0.2981]], "relaxed_in": "r²SCAN+rVV10", "starting_structure": "a calculated one from the Alexandria database"}, "ground_state": {"method": "r²SCAN+rVV10", "program": "dft", "energy_above_hull_meV_per_atom": 7, "magnetic_order": "none"}, "notes_on_the_results": {"notes": ["The free electrons' plasma energy is 5.39 eV (5.4 along a, 5.6 along b and 5.2 along c). The mean ε₁ first rises through zero at 2.28 eV, but with an ε₂ of 2.2 that is too damped to count as a plasmon. With such a loss a zero counts only if its width is under a fifth of its energy, and this one's width is 0.57 eV. The lowest zero that is sharp, or has little loss, is the plasmon at 11.75 eV.", "Up to 8 eV, the mean ε₂ of the transitions between bands has local peaks of 3.8 at 2.6 eV and 9.1 at 6.1 eV. It is already over 1 at 0.3 eV, the lowest energy that is looked at, so no onset is given. A clear window, in which it stays under 1 just above the plasmon, is looked for only where the plasmon lies under 5 eV.", "Between 0.5 and 5 eV, a small sphere of it in water absorbs with its most prominent peak at 1.93 eV, where its cross-section for each volume is 98 μm² per μm³ and ε is −3.3 + 2.1i. The sphere's plasmon needs ε₁ near −3.5 and a small ε₂."]}, "run_times": {"this_property": ["r²SCAN+rVV10 single point with independent-particle optics (10 atoms, 288 k-points, 144-point k-mesh for the optics, 182 bands, k·p interpolation between the k-points): 51 s on 16 vCPUs (AMD EPYC)."]}}